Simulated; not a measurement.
{"formula": "Sc3In", "space_group": "P6_3/mmc", "property": "sound speeds, the Debye temperature, and rough estimates of the thermal conductivity", "method": {"name": "Christoffel's equation for sound, starting from the crystal as relaxed in rVV10", "program": "VASP 6.6.1", "run_in": "rVV10", "by_quantity": ["Debye temperature, longitudinal speed of sound, transverse speed of sound: rVV10, from the elastic constants"], "in_general": "The elastic constants, from strained cells in the ground state's own method, give the speeds and the Debye temperature. Cahill's model gives the conductivity of a glass, and Slack's formula a rough one for the crystal, with no scattering calculated and the anharmonicity guessed from Poisson's ratio. In our test on 51 measured crystals, with r²SCAN's elastic constants, Slack's was typically off by a factor of 2.6, either way. The ground state's own program gives the stresses. Our own scripts fit the elastic constants to them, and apply the published formulas."}, "values": {"longitudinal_sound_speed_of_a_polycrystal_in_km/s": 5.12, "shear_sound_speed_of_a_polycrystal_in_km/s": 2.95, "Debye_mean_of_the_sound_speeds_in_km/s": 3.28, "highest_sound_speed_in_any_direction_in_km/s": 5.2, "lowest_sound_speed_in_any_direction_in_km/s": 2.82, "acoustic_impedance_of_a_polycrystal_in_MRayl": 22.9, "Debye_temperature_from_the_elastic_constants_in_K": 342, "least_lattice_thermal_conductivity_at_300_K_by_Cahill's_model_in_W/(m_K)": 0.69, "lattice_thermal_conductivity_at_300_K_by_Slack's_formula_in_W/(m_K)": null}, "structure": {"cell": {"a": 6.416, "c": 5.211}, "sites": [["Sc", "6h", 0.8321, 0.6642, 0.25], ["In", "2c", "1/3", "2/3", 0.25]], "relaxed_in": "rVV10", "starting_structure": "a measured one from the Crystallography Open Database"}, "notes_on_the_results": {"notes": ["Sound, from the elastic constants by VASP's rVV10: in a polycrystal 5.12 km/s lengthwise and 2.95 in shear, from a bulk modulus of 65.0 GPa, a shear modulus of 39.0 GPa and a density of 4.46 g/cm³. Its acoustic impedance is 22.9 MRayl.", "The three waves' speeds in km/s are 5.03, 3.08 and 2.82 along a; 5.19, 3.08 and 3.08 along c. Over all directions they range from 2.82 to 5.20.", "Debye temperature: 342 K, from a mean speed of 3.28 km/s, which is over the single crystal's directions and weights the slowest waves most.", "Cahill's model gives 0.69 W/(m K) at 300 K for the conductivity that its lattice would have as a glass, which is roughly the least that it could have.", "In rVV10 it is a metal, whose electrons carry and scatter heat, so Slack's estimate is left out."]}, "run_times": {"this_calculation": ["The learned potential PET-OMat, finite-difference Hessian to precondition DFT's relaxation, 5 runs (8 atoms): 9 to 10 s each on 4 vCPUs (Intel Xeon), summing to 46 s.", "VASP, rVV10 relaxation in a fixed cell for the elastic constants, 5 runs (8 atoms, 1,573 k-points, spin-polarised): from 8.8 min to 69 min (both of those: 2 steps) on 16 vCPUs, summing to 2.8 h.", "Together these used 44 vCPU-hours."]}}